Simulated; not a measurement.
{"formula": "V2MnRh9", "space_group": "P4/mmm", "property": "Bader charges", "method": {"name": "r²SCAN, with Bader's analysis of the density", "program": "our DFT code", "known_error": "In our tests on over 100 crystals, our DFT code's and VASP's mean charges of an element differed by 0.01 e in the median, and by about 0.3 e at most, in perchlorates, where our DFT code's match a calculation with all the electrons."}, "notes": ["A Bader charge is not an oxidation state: in a salt it's usually smaller, and in an alloy it also counts how the atoms share the space.", "Our own script averages the atoms' charges, and gives any maximum of the density on a bond between two like atoms of a non-metal or metalloid to those atoms.", "Electrons between the atoms, as in an electride, count as an atom's unless the density has a maximum there.", "The remaining notes are on the crystal's structure and ground state.", "r²SCAN can give a metal moments that are too large, or that the real one lacks, and can choose the wrong order."], "caution": "The crystal's structure or ground state is in some doubt; see the notes after the results.", "values": {"mean_charges_e": {"V": 1.3, "Mn": 0.89, "Rh": -0.39}, "mean_basin_volumes_Å3": {"V": 9.0, "Mn": 10.1, "Rh": 14.9}}, "structure": {"cell": {"a": 3.784, "c": 11.354}, "sites": [["V", "2g", 0, 0, 0.3298], ["Mn", "1a", 0, 0, 0], ["Rh", "1c", 0.5, 0.5, 0], ["Rh", "2e", 0, 0.5, 0.5], ["Rh", "2h", 0.5, 0.5, 0.3358], ["Rh", "4i", 0, 0.5, 0.1726]], "relaxed_in": "r²SCAN", "starting_structure": "a calculated one from the Alexandria database"}, "ground_state": {"method": "r²SCAN", "program": "our DFT code", "energy_above_hull_meV_per_atom": 0, "magnetic_order": "antiferromagnetic", "kind_of_order_is_decided_in_this_method": false}, "notes_on_the_results": {"notes": ["The remaining notes are on the crystal's structure and ground state.", "The magnetic order is undecided, since the lowest states are too close to rank with confidence."]}, "run_times": {"this_property": ["Our DFT code, r²SCAN single point with Bader charges (24 atoms, 324 k-points, spin-polarised): 97 s on 16 vCPUs (Intel Xeon)."]}}